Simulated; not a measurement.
{"formula": "Zr5SnSb2", "space_group": "I4/mcm", "property": "Mössbauer parameters", "of": {"nucleus": "119Sn"}, "method": {"name": "r²SCAN", "program": "dft", "known_error": "In our tests its isomer shifts missed 27 measured ones by 0.12 mm/s on average, and its splittings were typically a quarter off, and too large for tin(II)."}, "notes": ["The parameters are for atoms at rest. Velocities are for the γ ray of 23.87 keV. The splitting has the sign of eQVzz, for the excited level's tabulated quadrupole moment Q of −132 mb (Stone, IAEA, INDC(NDS)-0833, 2021).", "The isomer shift is against CaSnO₃ or SnO₂, from the density at the nucleus by a straight line that is fitted to the measured shifts of 27 sites. How well it ranks similar crystals hasn't been tested.", "Spin–orbit coupling is left out, which can move the gradients at and beside Sn and Sb. In our tests it moved some heavy elements' by next to nothing, and Bi's in Bi₂Se₃ by over half."], "values": {"sites": {"Sn": {"isomer_shift_mm_per_s": 1.65, "quadrupole_splitting_mm_per_s": -1.19, "Vzz_1e21_V_per_m2": 14.4, "asymmetry": 0, "Vzz_axis": "along c (towards a neighbouring Sn)"}}}, "structure": {"cell": {"a": 11.213, "c": 5.675}, "sites": [["Zr", "4b", 0, 0.5, 0.25], ["Zr", "16k", 0.0771, 0.2216, 0], ["Sn", "4a", 0, 0, 0.25], ["Sb", "8h", 0.1634, 0.6634, 0]], "relaxed_in": "r²SCAN", "starting_structure": "a guess, made by putting other elements into another crystal's structure, and relaxing or resizing it with learned potentials"}, "ground_state": {"method": "r²SCAN", "program": "dft", "energy_above_hull_meV_per_atom": 17, "magnetic_order": "none"}, "notes_on_the_results": {"notes": ["By Löwdin's projections, Sn's valence shell holds 1.27 s and 3.10 p electrons, of which the p orbital along the axis of Vzz holds 0.86 electrons, and the two across it 1.12 each on average. These counts move charge from anions to cations, so they compare only between sites with like neighbours, and to about 0.03 electron. In our tests such counts followed large changes of a gradient, but not always those of about 10%. In a few test crystals an s electron was worth about +3.6 mm/s of shift, and a p electron −0.4."]}, "run_times": {"this_property": ["r²SCAN single point with electric field gradients, 2 runs (16 atoms): 15 s (648 k-points) and 19 s (320 k-points) on 16 vCPUs.", "r²SCAN single point (16 atoms, 320 k-points): 13 s on 16 vCPUs (AMD EPYC).", "Together these used 13 vCPU-minutes."]}}